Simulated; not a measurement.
{"molecule": "CrO2(OiPr)2", "what": "How diisopropoxodioxochromium ionises, takes up an electron and breaks into ions, in the gas", "formula": "C6H14CrO4", "ligands": {"OiPr": "isopropoxo"}, "about": "Each species is calculated as one molecule in vacuum, in its lowest form found. Molecules are chosen to fill series, and some have never been made.", "series": ["The ions of CrO2X2, in the gas", "Ions by the loss of O from CrO2X2, in the gas", "Ions by the loss of X from CrO2X2, in the gas"], "method": {"program": "PySCF 2.15.1, with density fitting. Our own code converges most of its orbitals, by direct minimisation, moves the atoms, and does some of its sums in a faster order.", "structures": "Relaxed in ωB97X-D3(BJ) and def2-TZVP (def2-SVP on C and H past 12 atoms), with core potentials beyond Kr, and with diffuse s and p functions for an anion. Differences of its forces gave the harmonic vibrations. Hirshfeld's charges and spins rest on spherical, spin-restricted Hartree–Fock atoms in their ground configurations, with fractional fillings.", "search": "A neutral's shapes, conformers and spins were searched with the learned potential OrbMol-v2, and then with DFT. Each ion was relaxed in its likely spins, first in def2-SVP, from the neutral's structure, from forms that the potential proposed and, with up to 8 atoms, from stretched and bent ones. It's the lowest form that any start reached, even if its bonds changed. Other isomers weren't searched for, and may lie lower.", "energies": "Differences of single points on those structures, with all electrons and scalar relativity (X2C), in x2c-TZVPPall with diffuse s, p and d functions (on H, x2c-TZVPall with a diffuse s). Each electronic state is the lowest found in ωB97X-D3(BJ), and the other methods start from it. Open shells are unrestricted, and so is a singlet where that was found to lower it. The main method is ωB97M-V, whose VV10 term is added after convergence, and B2GP-PLYP is a double hybrid. Each species has the spin that is lowest in ωB97M-V, unless all three other functionals put another lower. PBE0, and r²SCAN more so, tend to spread a hole or an extra electron too widely, which makes such ions too stable. An anion counts only if it holds its electron, in ωB97M-V and at its own structure, since the energy of one that doesn't depends on the basis.", "shared_terms": "Every method's value includes the same spin–orbit shift, from two-component X2C with Boettger's screening, in a split-valence basis, with 30% exact and 70% non-collinear Slater exchange, whose spin part is scaled where a transition metal's spin would otherwise change. In tests that scaling itself lowered a state by up to 0.14 eV (2% of an ionisation energy), and which states had it isn't recorded. The shift can also miss much of a degenerate level's lowering, which matters most in small radicals of heavy metals. Adiabatic values and thresholds are for 0 K, with the same unscaled zero-point energies. Vertical ones have none. An affinity is positive where the anion lies below the neutral.", "neutrals_whose_search_was_refined_in_PBE0-D3(BJ)_in_dft": ["CrO2(OiPr)2", "CrO2(OiPr)", "OiPr"]}, "checks_against_measurements": ["On 24 measured vertical ionisation energies of transition metals' compounds (d⁰ and d¹⁰ halides and oxides, metallocenes and two carbonyls), ωB97M-V is off by a mean of 0.22 eV (2.3%), which passes the limit of 5% that was set beforehand, as do its trends. It had no case like this one, so this counts as unchecked.", "On 23 measured adiabatic ionisation energies of transition metals' compounds (small oxides, carbonyls, Cp compounds and three monofluorides), ωB97M-V is off by a mean of 0.22 eV (2.9%), which passes the limit of 5% that was set beforehand, as do its trends. It had no case like this one, so this counts as unchecked.", "On 36 measured adiabatic electron affinities of transition metals' compounds (mostly oxides and carbonyls, with only two halides), ωB97M-V is off by a mean of 0.20 eV (9.8%), which passes the limit of 12% that was set beforehand, as do its trends. It had no case like this one, so this counts as unchecked.", "On 14 measured vertical detachment energies (two thirds of them of metal halides' closed-shell anions), ωB97M-V is off by a mean of 0.13 eV (2.7%), but that is too few to judge. It gave no value for 1 more. Its mean signed error is -2.0%, and its largest is 0.22 eV. Its differences between related molecules are 17% off, and 5 of the 5 that are clearly not zero have the right sign. The other methods' mean errors are PBE0-D3(BJ) 11.1% on 14, r²SCAN-D4 15.0% on 14, B2GP-PLYP-D3(BJ) 5.4% on 14, CCSD(T) 1.2% on 14.", "On 16 measured thresholds of dissociative ionisation (of halomethanes, three hydrides and three carbonyls), ωB97M-V is off by a mean of 0.25 eV (2.1%), which passes the limit of 3% that was set beforehand, as do its trends. It had no case like this one, so this counts as unchecked.", "Vertical affinities and the other thresholds have no check of their own."], "check_of_the_search": "120 of these molecules, of up to 25 atoms, were drawn at random and calculated again from other starts, with twice the search. Of 63 main-group ones, 59 kept their ionisation energies and adiabatic affinity within 0.05 eV (about 0.5% of an ionisation energy), and in 1 a value changed by over 0.2 eV or only one search found the ion. Of 57 with a transition metal, 54 kept their ionisation energies and adiabatic affinity within 0.05 eV (about 0.5% of an ionisation energy), and in none a value changed by over 0.2 eV or only one search found the ion.", "check_in_a_second_code": "Psi4 1.11 repeated ωB97M-V's single points for 56 small molecules drawn at random, from its own first guess and with no search for the electronic state. Of 99 adiabatic ionisation energies and affinities, 88 agree within 0.02 eV (about 0.2% of an ionisation energy, or 1% of an affinity), and 9 differ by over 0.1 eV. In 8 of those Psi4's total energies are the higher, as they would be if it stopped in a higher state. The median difference is 0.3 meV. ", "doubts": ["Some of these results are doubtful; see the notes after them."], "ionisation": {"vertical_ionisation_energy": {"eV": {"ωB97M-V": 10.17, "PBE0-D3(BJ)": 9.86, "r²SCAN-D4": 9.62, "B2GP-PLYP-D3(BJ)": 13.16}, "agreement": "They agree on its sign, and span 3.54 eV (35% of ωB97M-V's).", "of_which_eV": {"spin–orbit": 0.0}}, "adiabatic_ionisation_energy": {"eV": {"ωB97M-V": 9.54, "PBE0-D3(BJ)": 9.41, "r²SCAN-D4": 9.31, "B2GP-PLYP-D3(BJ)": 12.52}, "agreement": "They agree on its sign, and span 3.21 eV (34% of ωB97M-V's).", "of_which_eV": {"zero-point": -0.07, "spin–orbit": 0.0}}, "the_ion's_relaxation_from_the_neutral's_structure_in_ωB97M-V_eV": -0.56, "the_orbital_that_is_emptied_in_ωB97M-V": {"percent_on": {"O 2p": 77, "C 2p": 15, "H 1s": 6}, "rms_radius_Å": 2.1, "without_that_electron_it_is_a": "doublet"}}, "attachment": {"vertical_electron_affinity": {"eV": {"ωB97M-V": 2.02, "PBE0-D3(BJ)": 1.78, "r²SCAN-D4": 1.2, "B2GP-PLYP-D3(BJ)": 0.36}, "agreement": "They agree on its sign, and span 1.66 eV (82% of ωB97M-V's).", "of_which_eV": {"spin–orbit": 0.0}}, "adiabatic_electron_affinity": {"eV": {"ωB97M-V": 2.84, "PBE0-D3(BJ)": 2.62, "r²SCAN-D4": 2.15, "B2GP-PLYP-D3(BJ)": 1.15}, "agreement": "They agree on its sign, and span 1.69 eV (60% of ωB97M-V's).", "of_which_eV": {"zero-point": 0.07, "spin–orbit": 0.0}}, "anion's_vertical_detachment_energy": {"eV": {"ωB97M-V": 3.68, "PBE0-D3(BJ)": 3.41, "r²SCAN-D4": 2.79, "B2GP-PLYP-D3(BJ)": 1.51}, "agreement": "They agree on its sign, and span 2.17 eV (59% of ωB97M-V's).", "of_which_eV": {"spin–orbit": 0.0}}, "the_ion's_relaxation_from_the_neutral's_structure_in_ωB97M-V_eV": -0.74, "the_extra_electron's_orbital_in_the_relaxed_anion_in_ωB97M-V": {"percent_on": {"Cr 3d": 63, "O 2p": 29, "beyond the free atoms' filled and partly filled shells": 6}, "rms_radius_Å": 1.3, "without_that_electron_it_is_a": "singlet"}}, "breaking": {"a_threshold_is": "The least energy that an electron has to bring, for two parts at rest in their lowest forms. An ion can appear later than that, since no barrier or rate of breaking is calculated, and attachment happens only at the molecule's resonances, which aren't calculated either. A negative threshold means that the step gives out energy. To break a bond into neutrals or an ion pair, an electron usually has to excite the molecule first, which can take several eV more than the energy given. Only the breaks that are listed were calculated, and another, such as one within a ligand or the loss of H2 or HX, may need less.", "breaks": [{"parts": [{"species": "CrO(OiPr)2", "name": "diisopropoxooxochromium", "spins": {"CrO(OiPr)2": "triplet", "CrO(OiPr)2⁺": "doublet", "CrO(OiPr)2⁻": "quartet"}, "in_ωB97M-V_eV": {"adiabatic ionisation energy": 8.21, "adiabatic electron affinity": 1.8}}, {"species": "O", "name": "oxygen atom", "spins": {"O": "triplet", "O⁺": "quartet", "O⁻": "doublet"}, "in_ωB97M-V_eV": {"adiabatic ionisation energy": 13.79, "adiabatic electron affinity": 1.47}}], "thresholds": [{"bond dissociation energy at 0 K": "CrO2(OiPr)2 → CrO(OiPr)2 + O", "eV": {"ωB97M-V": 4.04, "PBE0-D3(BJ)": 4.2, "r²SCAN-D4": 5.33, "B2GP-PLYP-D3(BJ)": 6.42}, "agreement": "They agree on its sign, and span 2.38 eV (59% of ωB97M-V's).", "of_which_eV": {"zero-point": -0.14, "spin–orbit": 0.0}}, {"dissociative ionisation": "e⁻ + CrO2(OiPr)2 → CrO(OiPr)2⁺ + O + 2 e⁻", "eV": {"ωB97M-V": 12.26, "PBE0-D3(BJ)": 12.23, "r²SCAN-D4": 12.82, "B2GP-PLYP-D3(BJ)": 14.44}, "agreement": "They agree on its sign, and span 2.21 eV (18% of ωB97M-V's).", "of_which_eV": {"zero-point": -0.13, "spin–orbit": 0.0}, "dissociation_energy_of_CrO2(OiPr)2⁺_into_these_in_ωB97M-V_eV": 2.72}, {"dissociative ionisation": "e⁻ + CrO2(OiPr)2 → CrO(OiPr)2 + O⁺ + 2 e⁻", "eV": {"ωB97M-V": 17.83, "PBE0-D3(BJ)": 18.03, "r²SCAN-D4": 19.02, "B2GP-PLYP-D3(BJ)": 20.07}, "agreement": "They agree on its sign, and span 2.24 eV (13% of ωB97M-V's).", "of_which_eV": {"zero-point": -0.14, "spin–orbit": 0.0}, "dissociation_energy_of_CrO2(OiPr)2⁺_into_these_in_ωB97M-V_eV": 8.29}, {"dissociative attachment": "e⁻ + CrO2(OiPr)2 → CrO(OiPr)2⁻ + O", "eV": {"ωB97M-V": 2.25, "PBE0-D3(BJ)": 2.54, "r²SCAN-D4": 3.99, "B2GP-PLYP-D3(BJ)": 4.88}, "agreement": "They agree on its sign, and span 2.63 eV (117% of ωB97M-V's).", "of_which_eV": {"zero-point": -0.21, "spin–orbit": 0.0}, "dissociation_energy_of_CrO2(OiPr)2⁻_into_these_in_ωB97M-V_eV": 5.09}, {"dissociative attachment": "e⁻ + CrO2(OiPr)2 → CrO(OiPr)2 + O⁻", "eV": {"ωB97M-V": 2.57, "PBE0-D3(BJ)": 2.83, "r²SCAN-D4": 3.84, "B2GP-PLYP-D3(BJ)": 5.04}, "agreement": "They agree on its sign, and span 2.47 eV (96% of ωB97M-V's).", "of_which_eV": {"zero-point": -0.14, "spin–orbit": 0.0}, "dissociation_energy_of_CrO2(OiPr)2⁻_into_these_in_ωB97M-V_eV": 5.41}, {"ion pair": "e⁻ + CrO2(OiPr)2 → CrO(OiPr)2⁺ + O⁻ + e⁻", "eV": {"ωB97M-V": 10.79, "PBE0-D3(BJ)": 10.86, "r²SCAN-D4": 11.33, "B2GP-PLYP-D3(BJ)": 13.07}, "agreement": "They agree on its sign, and span 2.28 eV (21% of ωB97M-V's).", "of_which_eV": {"zero-point": -0.13, "spin–orbit": 0.0}}]}, {"parts": [{"species": "CrO2(OiPr)", "name": "isopropoxodioxochromium", "spins": {"CrO2(OiPr)": "doublet", "CrO2(OiPr)⁺": "singlet", "CrO2(OiPr)⁻": "triplet"}, "in_ωB97M-V_eV": {"adiabatic ionisation energy, to CrO2(OiPr)⁺ (rearranged)": 8.22, "adiabatic electron affinity": 2.71}, "notes": ["CrO2(OiPr)⁺ has 1 stretched or broken C–H bond (4.17 Å) and 1 new Cr–H contact at a bonding distance (1.55 Å).", "In the search's def2-SVP, the lowest form with the neutral's bonds is a singlet 1.3 eV higher, which may not be a minimum."]}, {"species": "OiPr", "name": "isopropoxyl radical", "spins": {"OiPr": "doublet", "OiPr⁺": "singlet", "OiPr⁻": "singlet"}, "in_ωB97M-V_eV": {"adiabatic ionisation energy, to OiPr⁺ (rearranged)": 5.56, "adiabatic electron affinity": 1.72}, "notes": ["OiPr⁺ has 1 stretched or broken C–H bond (1.89 Å) and 1 new O–H contact at a bonding distance (0.98 Å).", "In the search's def2-SVP, the lowest form with the neutral's bonds is a triplet 4.2 eV higher, which may not be a minimum."]}], "thresholds": [{"bond dissociation energy at 0 K": "CrO2(OiPr)2 → CrO2(OiPr) + OiPr", "eV": {"ωB97M-V": 2.91, "PBE0-D3(BJ)": 2.99, "r²SCAN-D4": 3.47, "B2GP-PLYP-D3(BJ)": 5.99}, "agreement": "They agree on its sign, and span 3.08 eV (106% of ωB97M-V's).", "of_which_eV": {"zero-point": -0.15, "spin–orbit": 0.0}}, {"dissociative ionisation": "e⁻ + CrO2(OiPr)2 → CrO2(OiPr)⁺ (rearranged) + OiPr + 2 e⁻", "eV": {"ωB97M-V": 11.13, "PBE0-D3(BJ)": 11.27, "r²SCAN-D4": 11.48, "B2GP-PLYP-D3(BJ)": 11.6}, "agreement": "They agree on its sign, and span 0.47 eV (4% of ωB97M-V's).", "of_which_eV": {"zero-point": -0.28, "spin–orbit": 0.0}, "dissociation_energy_of_CrO2(OiPr)2⁺_into_these_in_ωB97M-V_eV": 1.59}, {"dissociative ionisation": "e⁻ + CrO2(OiPr)2 → CrO2(OiPr) + OiPr⁺ (rearranged) + 2 e⁻", "eV": {"ωB97M-V": 8.47, "PBE0-D3(BJ)": 8.64, "r²SCAN-D4": 9.15, "B2GP-PLYP-D3(BJ)": 11.58}, "agreement": "They agree on its sign, and span 3.11 eV (37% of ωB97M-V's).", "of_which_eV": {"zero-point": -0.1, "spin–orbit": 0.0}, "dissociation_energy_of_CrO2(OiPr)2⁺_into_these_in_ωB97M-V_eV": -1.07}, {"dissociative attachment": "e⁻ + CrO2(OiPr)2 → CrO2(OiPr)⁻ + OiPr", "eV": {"ωB97M-V": 0.2, "PBE0-D3(BJ)": 0.4, "r²SCAN-D4": 1.29, "B2GP-PLYP-D3(BJ)": 2.37}, "agreement": "They agree on its sign, and span 2.17 eV (1085% of ωB97M-V's).", "of_which_eV": {"zero-point": -0.2, "spin–orbit": 0.0}, "dissociation_energy_of_CrO2(OiPr)2⁻_into_these_in_ωB97M-V_eV": 3.04}, {"dissociative attachment": "e⁻ + CrO2(OiPr)2 → CrO2(OiPr) + OiPr⁻", "eV": {"ωB97M-V": 1.18, "PBE0-D3(BJ)": 1.36, "r²SCAN-D4": 1.8, "B2GP-PLYP-D3(BJ)": 4.21}, "agreement": "They agree on its sign, and span 3.03 eV (257% of ωB97M-V's).", "of_which_eV": {"zero-point": -0.2, "spin–orbit": 0.0}, "dissociation_energy_of_CrO2(OiPr)2⁻_into_these_in_ωB97M-V_eV": 4.02}, {"ion pair": "e⁻ + CrO2(OiPr)2 → CrO2(OiPr)⁻ + OiPr⁺ (rearranged) + e⁻", "eV": {"ωB97M-V": 5.76, "PBE0-D3(BJ)": 6.05, "r²SCAN-D4": 6.98, "B2GP-PLYP-D3(BJ)": 7.96}, "agreement": "They agree on its sign, and span 2.20 eV (38% of ωB97M-V's).", "of_which_eV": {"zero-point": -0.15, "spin–orbit": 0.0}}]}], "notes": ["In ωB97M-V the lowest dissociative ionisation here is e⁻ + CrO2(OiPr)2 → CrO2(OiPr) + OiPr⁺ (rearranged) + 2 e⁻, at 8.47 eV. It's the lowest in the other methods too.", "Of the thresholds given, the lowest whose ion keeps its own bonds is e⁻ + CrO2(OiPr)2 → CrO(OiPr)2⁺ + O + 2 e⁻, at 12.26 eV.", "In ωB97M-V the form found of CrO2(OiPr)2⁺ lies 1.07 eV above CrO2(OiPr) and OiPr⁺ (rearranged), so it's at best metastable, and a loose complex of those would be lower.", "In ωB97M-V the lowest dissociative attachment here is e⁻ + CrO2(OiPr)2 → CrO2(OiPr)⁻ + OiPr, at 0.20 eV. It's the lowest in the other methods too."]}, "structures": [{"species": "CrO2(OiPr)2", "spin": "singlet", "in_ωB97X-D3(BJ)": {"parts": [{"part": "Cr", "count": 1, "Hirshfeld_charge_e": 0.77}, {"part": "O", "count": 2, "distances_Å": {"Cr–O": 1.548}, "Hirshfeld_charge_e": -0.3}, {"part": "OiPr", "count": 2, "distances_Å": {"Cr–O": 1.73}, "Hirshfeld_charge_e": -0.08}], "angles_degrees": {"O–Cr–O": [108, 109, 110, 112]}, "zero_point_energy_eV": 5.61, "atoms_Å": "Cr 0.000 0.000 0.000; O -1.117 1.012 -0.351; O 0.486 -0.788 -1.240; C 3.599 1.569 0.923; C 2.684 0.382 0.661; C 2.832 -0.729 1.692; O 1.331 0.877 0.672; H 3.437 2.355 0.171; H 3.401 1.992 1.920; H 4.652 1.252 0.879; H 2.876 -0.024 -0.348; H 3.864 -1.111 1.692; H 2.600 -0.348 2.699; H 2.153 -1.567 1.473; C -0.888 0.064 3.248; C -1.561 -0.782 2.176; C -2.140 -2.082 2.715; O -0.604 -1.133 1.159; H -0.062 -0.497 3.714; H -0.479 0.993 2.822; H -1.614 0.333 4.031; H -2.357 -0.192 1.686; H -1.351 -2.685 3.190; H -2.917 -1.868 3.465; H -2.590 -2.671 1.902"}}, {"species": "CrO2(OiPr)2⁺", "spin": "doublet", "⟨S²⟩_in_ωB97M-V": 0.76, "starts_relaxed": {"by the learned potential": 36, "by DFT": 3}, "in_ωB97X-D3(BJ)": {"parts": [{"part": "Cr", "count": 1, "Hirshfeld_charge_e": 0.82, "Hirshfeld_spin": -0.08}, {"part": "O", "count": 2, "distances_Å": {"Cr–O": 1.535}, "Hirshfeld_charge_e": -0.22, "Hirshfeld_spin": 0.06}, {"part": "OiPr", "count": 1, "distances_Å": {"Cr–O": 1.898}, "Hirshfeld_charge_e": 0.48, "Hirshfeld_spin": 0.96}, {"part": "OiPr", "count": 1, "distances_Å": {"Cr–O": 1.671}, "Hirshfeld_charge_e": 0.14, "Hirshfeld_spin": 0.0}], "angles_degrees": {"O–Cr–O": [105, 106, 108, 111, 112, 114]}, "zero_point_energy_eV": 5.539, "atoms_Å": "Cr 0.000 0.000 0.000; O 1.346 0.673 0.304; O 0.205 -1.303 -0.793; C 0.893 1.356 -2.828; C -0.571 1.460 -2.468; C -1.480 0.408 -3.312; O -0.914 1.161 -1.191; H 1.034 1.654 -3.877; H 1.273 0.331 -2.700; H 1.480 2.036 -2.191; H -1.050 2.428 -2.721; H -1.302 0.700 -4.357; H -1.108 -0.603 -3.102; H -2.536 0.520 -3.040; C -0.855 1.824 2.659; C -0.910 0.309 2.713; C 0.253 -0.347 3.435; O -0.965 -0.235 1.344; H -0.939 2.224 3.680; H 0.102 2.172 2.240; H -1.690 2.231 2.069; H -1.868 -0.035 3.133; H 0.174 -1.443 3.400; H 1.215 -0.034 2.998; H 0.241 -0.034 4.489"}}, {"species": "CrO2(OiPr)2⁻", "spin": "doublet", "⟨S²⟩_in_ωB97M-V": 0.77, "starts_relaxed": {"by the learned potential": 36, "by DFT": 3}, "in_ωB97X-D3(BJ)": {"parts": [{"part": "Cr", "count": 1, "Hirshfeld_charge_e": 0.66, "Hirshfeld_spin": 0.97}, {"part": "O", "count": 2, "distances_Å": {"Cr–O": 1.588}, "Hirshfeld_charge_e": -0.46, "Hirshfeld_spin": -0.03}, {"part": "OiPr", "count": 1, "distances_Å": {"Cr–O": 1.831}, "Hirshfeld_charge_e": -0.35, "Hirshfeld_spin": 0.04}, {"part": "OiPr", "count": 1, "distances_Å": {"Cr–O": 1.83}, "Hirshfeld_charge_e": -0.39, "Hirshfeld_spin": 0.05}], "angles_degrees": {"O–Cr–O": [97, 107, 110, 111, 112, 118]}, "zero_point_energy_eV": 5.535, "atoms_Å": "Cr 0.000 0.000 0.000; O 1.362 -0.594 0.560; O -0.164 0.101 -1.577; C -0.226 4.043 0.448; C 0.543 2.734 0.259; C 1.869 2.739 1.023; O -0.277 1.675 0.685; H 0.366 4.912 0.110; H -0.474 4.179 1.514; H -1.168 4.013 -0.122; H 0.767 2.620 -0.823; H 2.537 3.542 0.665; H 1.680 2.889 2.100; H 2.375 1.769 0.900; C -3.436 -0.968 2.076; C -2.596 -0.089 1.146; C -3.387 0.337 -0.093; O -1.443 -0.806 0.786; H -4.343 -0.440 2.419; H -3.742 -1.889 1.551; H -2.842 -1.259 2.957; H -2.306 0.829 1.695; H -2.755 0.962 -0.743; H -3.694 -0.552 -0.670; H -4.290 0.911 0.184"}}], "notes_on_the_results": {"doubts": ["The double hybrid lies 2.99 eV outside the other functionals' range for the vertical ionisation energy (and over 0.6 eV for the vertical electron affinity, the adiabatic electron affinity, the anion's vertical detachment energy, the adiabatic ionisation energy and 11 thresholds). Either side may be wrong, as where one determinant describes a species badly.", "In the reference determinant of B2GP-PLYP-D3(BJ), CrO2(OiPr)2⁺ is a mixture of spins (⟨S²⟩ is 1.81, against 0.75 for a pure doublet), which makes B2GP-PLYP-D3(BJ) less sure.", "In the reference determinant of B2GP-PLYP-D3(BJ), CrO2(OiPr)2⁻ is a mixture of spins (⟨S²⟩ is 0.97, against 0.75 for a pure doublet), which makes B2GP-PLYP-D3(BJ) less sure.", "In the reference determinant of B2GP-PLYP-D3(BJ), CrO(OiPr)2 is a mixture of spins (⟨S²⟩ is 2.27, against 2.00 for a pure triplet), which makes B2GP-PLYP-D3(BJ) less sure.", "In the reference determinant of B2GP-PLYP-D3(BJ), CrO(OiPr)2⁺ is a mixture of spins (⟨S²⟩ is 1.42, against 0.75 for a pure doublet), which makes B2GP-PLYP-D3(BJ) less sure.", "In the reference determinant of B2GP-PLYP-D3(BJ), CrO2(OiPr) is a mixture of spins (⟨S²⟩ is 1.68, against 0.75 for a pure doublet), which makes B2GP-PLYP-D3(BJ) less sure.", "In the reference determinant of B2GP-PLYP-D3(BJ), CrO2(OiPr)2⁺ at the neutral's structure is a mixture of spins (⟨S²⟩ is 2.07, against 0.75 for a pure doublet), which makes B2GP-PLYP-D3(BJ) less sure."]}, "run_times": ["ωB97X-D3(BJ) relaxations of a neutral species, with its vibrations, and its single points in four functionals and with spin–orbit coupling, and its ions at that structure, its Hartree–Fock orbitals and its dipole in small fields, in PySCF, 2 runs (24 to 25 atoms): 1,631 to 4,969 s each on 16 vCPUs (AMD EPYC).", "search over the ions' shapes, conformers and spins, with the learned potential OrbMol-v2, 4 runs (11 to 25 atoms): 84 to 174 s each on 4 vCPUs (AMD EPYC).", "ωB97X-D3(BJ) relaxations of a cation, with its vibrations, and its single points in four functionals and with spin–orbit coupling, in PySCF, 2 runs (24 to 25 atoms): 3,265 to 3,395 s each on 16 vCPUs (AMD EPYC).", "ωB97X-D3(BJ) relaxations of an anion, with its vibrations, and its single points in four functionals and with spin–orbit coupling, in PySCF, 2 runs (24 to 25 atoms): 3,006 to 3,621 s each on 16 vCPUs (AMD EPYC, Intel Xeon).", "search over shapes, conformers and spins, with the learned potential OrbMol-v2 (24 atoms): 197 s on 4 vCPUs (AMD EPYC).", "ωB97X-D3(BJ) relaxations of a neutral species, with its vibrations, and its single points in four functionals and with spin–orbit coupling, and its ions at that structure, its Hartree–Fock orbitals and its dipole in small fields, in PySCF, 2 runs (1 to 11 atoms): 36 to 657 s each on 4 vCPUs (AMD EPYC).", "ωB97X-D3(BJ) relaxations of a cation, with its vibrations, and its single points in four functionals and with spin–orbit coupling, in PySCF, 2 runs (1 to 11 atoms): 7 to 291 s each on 4 vCPUs (AMD EPYC).", "ωB97X-D3(BJ) relaxations of an anion, with its vibrations, and its single points in four functionals and with spin–orbit coupling, in PySCF, 2 runs (1 to 11 atoms): 10 to 451 s each on 4 vCPUs (AMD EPYC).", "ωB97X-D3(BJ) relaxations of a neutral species, with its vibrations, and its single points in four functionals and with spin–orbit coupling, and its ions at that structure, its Hartree–Fock orbitals and its dipole in small fields, in PySCF (14 atoms): 1,631 s on 8 vCPUs (AMD EPYC).", "ωB97X-D3(BJ) relaxations of a cation, with its vibrations, and its single points in four functionals and with spin–orbit coupling, in PySCF (14 atoms): 950 s on 8 vCPUs (AMD EPYC).", "ωB97X-D3(BJ) relaxations of an anion, with its vibrations, and its single points in four functionals and with spin–orbit coupling, in PySCF (14 atoms): 1,852 s on 8 vCPUs (AMD EPYC)."]}